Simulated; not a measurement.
{"formula": "SrAl2GeO6", "space_group": "C2/c", "property": "point defect", "of": {"defect": "Sr vacancy"}, "method": {"name": "HSE06 supercell at one k-point, with the atoms held where r²SCAN left them after a search in PBEsol, and corrected for its size", "program": "VASP 6.6.1, with our DFT code for the band gap and the permittivities, and pydefect 0.10.1 for the correction", "known_error": "This sort of defect wasn't checked systematically, but donors' levels deeper than 0.1 eV were 0.3 eV from measured ones on average, and anion vacancies' 0.5 eV; it binds localised holes less deeply than our study in r²SCAN, by up to 2 eV in the widest gaps."}, "notes": ["Charges from +2 to −2 were calculated, in a supercell of 80 atoms whose images lie 10.2 Å apart. There, at one mean-value k-point, away from Γ, VASP relaxed 37 defect structures with PBEsol, and then, with r²SCAN, the best at each charge that the defect held. A relaxation stops, often at its first step in the second functional, once it is predicted to gain under 4 meV more in the first or 8 meV in the second, and that gain is counted. One that runs out of steps may have up to 50 meV left. The size correction (after Kumagai and Oba) uses a static permittivity of 6.3 to 8.3 by axis.", "Only the nearest neighbours are listed, so longer bonds may be left out.", "The remaining notes are on the crystal's structure and ground state.", "The gap in r²SCAN is typically 20 to 30% too narrow, by our tests."], "caution": "Some of these results are doubtful; see the notes after them.", "values": {"host_band_gap_eV": 5.61, "stable_charges": [0, -1, -2], "transition_levels": [{"charges": "0/-1", "above_valence_band_eV": 1.01, "below_conduction_band_eV": 4.6}, {"charges": "-1/-2", "above_valence_band_eV": 1.22, "below_conduction_band_eV": 4.39}]}, "structure": {"cell": {"a": 9.625, "b": 10.931, "c": 5.618, "beta": 110.07}, "sites": [["Sr", "4e", 0, 0.1542, 0.25], ["Al", "8f", 0.2362, 0.08, 0.8419], ["Ge", "4e", 0, 0.6947, 0.25], ["O", "8f", 0.0779, 0.3739, 0.0439], ["O", "8f", 0.1354, 0.2117, 0.698], ["O", "8f", 0.179, 0.0229, 0.0849]], "relaxed_in": "r²SCAN", "starting_structure": "a calculated one from the Alexandria database"}, "ground_state": {"method": "r²SCAN", "program": "our DFT code", "energy_above_hull_meV_per_atom": 60, "magnetic_order": "none"}, "notes_on_the_results": {"notes": ["VASP then ran HSE06 on three of the defect's structures and on the perfect cell, with the atoms held. Those are the states that were stable in r²SCAN or might become so, and the hybrid hasn't tested any other charge. The valence-band top is the perfect cell's highest level, moved by r²SCAN's step from its k-point to the true top, and the gap of 5.6 eV is HSE06's by our DFT code.", "As the Fermi level rises through the gap, the defect's charge goes from 0 to −1, then −2. (0/−1) lies 1.01 eV above the valence-band top and 4.60 eV below the conduction-band bottom. (−1/−2) lies 1.22 eV above the valence-band top and 4.39 eV below the conduction-band bottom. No positive state was found to be stable in the gap.", "Counting from the valence-band top, the study from r²SCAN's energies, in the same gap, has (0/−1) not settled; (−1/−2) at 2.16 eV. That study's energy at a charge of −1 isn't plain r²SCAN's, whose self-interaction tends to spread a carrier. The trapped hole's energy is taken from its orbital, as calculated in the same structure without that carrier.", "At a charge of −2, its 8 nearest O (at first 2.49 to 2.88 Å away) move by up to 0.3 Å outwards. At a charge of −1, with one unpaired electron and 65% of the atoms' spin on one O, its 8 nearest O (at first 2.49 to 2.88 Å away) move by up to 0.2 Å outwards. At a charge of 0, one O atom nearby moves 1.4 Å, and then has 1 Ge at 1.84 Å and 2 Al at 1.85 to 1.91 Å, while 2 other O atoms move 0.7 to 1.1 Å, and two O have formed a bond of 1.51 Å.", "With self-interaction taken out, the study in r²SCAN traps a hole 2.16 eV from the valence-band top, at a charge of −1. Methods can differ by half an eV or more on such a carrier, even on one structure.", "At a charge of 0 at least one starting structure didn't settle, or rearranged the whole cell, and is left out. At a charge of 0 or above, the vacancy's holes can bond the anions around it in many ways. So further starting structures brought those anions together, or moved one towards the empty site. The most promising new structures, if any, were also relaxed in r²SCAN, and count where it finds them clearly lower. A still lower one isn't ruled out.", "The charge −1 is stable by only 0.10 eV, which is within this method's error, so it may not be stable at all. HSE06 often makes so wide a gap too narrow, by a few tenths of an eV or, in the widest, by over 2 eV, so levels may lie further from one edge or both than is given, and one just inside the true gap may be missed."]}, "run_times": {"this_property": ["Our DFT code, r²SCAN single point (20 atoms, 36 k-points): 25 s on 4 vCPUs (Intel Xeon).", "Our DFT code, HSE06 single point (20 atoms, 24 k-points): 62 s on 16 vCPUs (Intel Xeon).", "Our DFT code, r²SCAN single point with band energies (20 atoms, 75 k-points, bands at 4 k-points): 32 s on 4 vCPUs (Intel Xeon).", "Our DFT code, r²SCAN DFPT Γ-point phonons, permittivity and Born charges with their ground state (20 atoms, 36 k-points, further k-points of its own for the field's response): 82 s on 16 vCPUs (Intel Xeon).", "pydefect, finite-size charge corrections, 38 runs: 1 to 5 s each on 4 vCPUs, summing to 93 s.", "Its runs, timed or not, include those on the perfect crystal, and the semilocal search for the defect's structures."]}}